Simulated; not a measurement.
{"formula": "Fe2AlGe", "space_group": "P4/mmm", "property": "phonon spectrum", "method": {"name": "harmonic phonons by finite displacements in r²SCAN", "program": "Our DFT code for the forces and phonopy 4.13 for the interpolation, with our own scripts for the force constants and sums", "known_error": "In our tests of r²SCAN, 11 of 136 crystals with a measured structure had an imaginary mode, and in 7 crystals whose lowest mode was at 20i to 73i cm⁻¹, VASP's lay within 9 cm⁻¹ of it."}, "notes": ["The force constants are from frozen waves at 10 distinct wavevectors, on a superlattice that is at least 12 Å across.", "The electrons are smeared by 0.15 eV, which weakens any anomaly that comes from the Fermi surface.", "The zone's boundary is listed only where a wave doubles the cell.", "The k-points can move a metal's low modes far: in our tests a denser mesh raised one by half in one metal, and made a large imaginary one real in another.", "The dispersion's lines are in the reciprocal axes of the conventional cell, and run from Γ up to the wave that doubles the primitive cell. A point with * is interpolated, which is least sure for the lowest branches, and can make a real mode imaginary.", "A negative frequency is an imaginary one.", "The remaining notes are on the crystal's structure and ground state.", "r²SCAN puts the magnetic metals Cr, Fe and Co too low in energy beside many of their compounds, so one that has been made can seem unstable, most of all where that element is among its competing phases.", "r²SCAN can give a metal moments that are too large, or that the real one lacks, and can choose the wrong order."], "caution": "Some of these results are doubtful; see the notes after them.", "values": {"has_imaginary_modes": true, "most_imaginary_frequency_cm-1": -162, "most_imaginary_at": "X", "highest_frequency_cm-1": 361, "optical_frequencies_at_gamma_cm-1": [159, 159, 177, 196, 265, 265, 321, 347, 347], "frequencies_at_zone_boundary_cm-1": {"X": [-162, 108, 121, 126, 127, 194, 212, 216, 265, 304, 308, 340], "M": [-160, -160, 134, 138, 160, 160, 169, 255, 262, 281, 281, 289], "A": [89, 89, 119, 130, 192, 197, 197, 202, 299, 343, 343, 361], "R": [117, 143, 143, 160, 164, 202, 204, 244, 257, 311, 319, 333], "Z": [149, 153, 153, 162, 168, 168, 229, 236, 236, 251, 314, 314]}, "dispersion_cm-1": {"(ζ, 0, 0)": {"ζ = 0": [0, 0, 0, 159, 159, 177, 196, 265, 265, 321, 347, 347], "ζ = 1/8*": [36, 41, 52, 159, 162, 175, 195, 259, 267, 318, 343, 347], "ζ = 1/4*": [34, 68, 70, 161, 164, 166, 194, 244, 270, 312, 331, 345], "ζ = 3/8*": [-125, 91, 98, 146, 146, 191, 194, 229, 268, 306, 315, 341], "ζ = 1/2": [-162, 108, 121, 126, 127, 194, 212, 216, 265, 304, 308, 340]}, "(ζ, ζ, 0)": {"ζ = 0": [0, 0, 0, 159, 159, 177, 196, 265, 265, 321, 347, 347], "ζ = 1/8*": [37, 50, 86, 158, 166, 174, 192, 257, 265, 315, 342, 343], "ζ = 1/4": [-3, 95, 111, 151, 167, 182, 188, 229, 260, 303, 321, 328], "ζ = 3/8*": [-120, -98, 127, 156, 161, 167, 177, 228, 260, 293, 293, 303], "ζ = 1/2": [-160, -160, 134, 138, 160, 160, 169, 255, 262, 281, 281, 289]}, "(0, 0, ζ)": {"ζ = 0": [0, 0, 0, 159, 159, 177, 196, 265, 265, 321, 347, 347], "ζ = 1/8*": [42, 42, 56, 164, 164, 180, 181, 259, 259, 312, 344, 344], "ζ = 1/4*": [82, 82, 107, 157, 178, 178, 192, 246, 246, 290, 333, 333], "ζ = 3/8*": [121, 121, 140, 155, 184, 184, 212, 234, 234, 266, 321, 321], "ζ = 1/2": [149, 153, 153, 162, 168, 168, 229, 236, 236, 251, 314, 314]}}, "density_of_states": {"bin_width_cm-1": 20, "percent_of_modes": [0, 1, 1, 2, 4, 5, 7, 9, 11, 9, 7, 6, 5, 5, 4, 7, 12, 2, 0], "percent_imaginary": 3.0}, "mean_frequency_cm-1": null, "zero_point_energy_meV_per_atom": null, "vibrational_entropy_J_per_K_mol_atoms": null, "isochoric_heat_capacity_J_per_K_mol_atoms": null}, "structure": {"cell": {"a": 4.04, "c": 3.002}, "sites": [["Fe", "2e", 0, 0.5, 0.5], ["Al", "1a", 0, 0, 0], ["Ge", "1c", 0.5, 0.5, 0]], "relaxed_in": "r²SCAN", "starting_structure": "a calculated one from the Alexandria database"}, "ground_state": {"method": "r²SCAN", "program": "our DFT code", "energy_above_hull_meV_per_atom": 175, "magnetic_order": "antiferromagnetic", "kind_of_order_is_decided_in_this_method": false}, "notes_on_the_results": {"notes": ["The imaginary modes weren't calculated again with more k-points, although too few can make one where the bands are steep.", "There are imaginary modes at 3 of the 10 wavevectors that were calculated. The lowest calculated mode is 162i cm⁻¹ at X. It has 97% of its kinetic energy on Ge, and moves the atoms mostly perpendicular to c. Ge moves furthest. So in r²SCAN the crystal would distort at 0 K, but that functional can invent such a mode in a magnetic metal. In our test it gave a stable ferromagnet (hcp Co) a mode of about 250i cm⁻¹ in two codes, where PBEsol has a real one at 266 cm⁻¹.", "The sums over the modes don't count as values, since they need every mode to be real. With every imaginary mode, which is 3.0% of all, taken as a real one of the same size, the sums over the zone give a mean frequency of 205 cm⁻¹, a zero-point energy of 38.1 meV per atom, and at 298 K an entropy of 29.1 and a heat capacity of 22.8 J/(K·mol of atoms).", "The forces are those of its calculated antiferromagnetic order at 0 K.", "The remaining notes are on the crystal's structure and ground state.", "The magnetic order is undecided, since a last start reached a state below the one that is given, and no other orders were tried there.", "Relaxed from the opposed order's symmetrised structure and larger moments, the crystal reaches a state with parallel spins that lies 33 meV per Fe below the state that is given."]}, "run_times": {"this_property": ["Our DFT code, r²SCAN single point (4 atoms, 3,072 k-points, spin-polarised): 58 s on 4 vCPUs (Intel Xeon).", "Our DFT code, r²SCAN single point, 27 runs (spin-polarised): from 57 s (8 atoms, 1,536 k-points) to 7.4 min (16 atoms, 768 k-points) on 16 vCPUs, summing to 79 min.", "phonopy, phonon spectrum and thermal properties from given force constants (4 atoms): 2 s on 4 vCPUs (AMD EPYC).", "phonopy, phonon density of states from given force constants (4 atoms): 2 s on 4 vCPUs (AMD EPYC).", "phonopy, phonon dispersion from given force constants (4 atoms): 2 s on 4 vCPUs (AMD EPYC).", "Together these used 21 vCPU-hours."]}}